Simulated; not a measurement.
{"formula": "RbBH4", "space_group": "F-43m", "property": "the thermal expansion, the Grüneisen parameter, and the volume and bulk modulus when warm", "method": {"name": "quasi-harmonic phonons, starting from the crystal as relaxed in r²SCAN", "program": "The DFT code; the learned potential PET-OMAD; the learned potential PET-MAD; the learned potential PET-OMat", "settings": {"functional": "PBEsol", "axes": false}, "run_in": "PBEsol", "in_general": "Phonons at a few wavevectors are calculated with the crystal pulled and pushed, after relaxing it in the chosen functional. Grüneisen's relation gives the expansion, at the volume of 0 K. Further anharmonicity and magnetic disorder are left out. For 50 simple crystals at 300 K, PBEsol and r²SCAN were typically 5–10% off measurement, and one time in ten a quarter off (Adachi, 2009; Corruccini and Gniewek, 1961; others). The DFT code gives the forces and stresses. Our own scripts take the compliance and the phonons by finite differences, and sum over the modes. Learned potentials, on structures that they relaxed, usually guide the choice of wavevectors and swelling.", "caveats": ["At room temperature it is cubic, with its BH₄ ions oriented at random. This is an ordered cubic model, in which they all have the same orientation."]}, "caution": "Some of these results are doubtful; see the notes after them.", "values": {"mean_linear_thermal_expansion_at_300_K_by_PBEsol_in_10⁻⁶/K": null, "mean_linear_thermal_expansion_from_300_to_1000_K_by_PBEsol_in_10⁻⁶/K": null, "mean_Grüneisen_parameter_at_300_K_by_PBEsol": null, "thermal_pressure_coefficient_at_300_K_by_PBEsol_in_MPa/K": null, "Reuss_bulk_modulus_at_300_K_by_PBEsol_in_GPa": null, "heat_capacity_at_constant_pressure_at_300_K_by_PBEsol_in_J/(K·mol_of_atoms)": null, "volume_at_300_K_with_vibrations_by_PBEsol_in_Å³_per_atom": null, "mean_linear_thermal_expansion_at_300_K_in_the_full_quasi-harmonic_approximation_by_PBEsol_in_10⁻⁶/K": null, "share_of_the_positive_part_of_the_expansion_at_300_K_that_modes_with_a_negative_Grüneisen_parameter_cancel_by_PBEsol_in_%": null}, "structure": {"cell": {"a": 6.932}, "sites": [["Rb", "4a", 0, 0, 0], ["B", "4b", 0.5, 0.5, 0.5], ["H", "16e", 0.398, 0.398, 0.398]], "relaxed_in": "r²SCAN", "starting_structure": "a calculated one from the Materials Project"}, "notes_on_the_results": {"notes": ["Thermal expansion, quasi-harmonic to first order, in the DFT code with PBEsol, after relaxing the crystal again in that method, to 13.41 Å³ per atom. The expansion isn't settled, since some modes change so steeply with strain that the approximation fails by 300 K, as it does near a soft mode or in a very anharmonic crystal. The mode most at fault lies at 153 cm⁻¹, with 72% of its kinetic energy on B, and has a Grüneisen parameter of 2.5. Taken at face value it gives a mean linear coefficient of 79.2 × 10⁻⁶/K. The numbers that follow may be far off, and aren't counted as results. The phonons are frozen waves at one special wavevector, in a supercell of 24 atoms, with the crystal pulled and pushed by up to 0.8%. The wavevectors were chosen by the learned potentials PET-OMAD and PET-MAD, which give 93.3 and 66.2 × 10⁻⁶/K for the mean coefficient, on structures that the potentials relaxed and DFT didn't.", "At 300 K the mean linear coefficient is 79.2 × 10⁻⁶/K. The mean coefficient is 49.1 at 100 K and 71.8 at 200 K. By 400 K its mean length has changed by over 1.7%, beyond which this first-order theory isn't trusted. At face value, and if the crystal stays solid, it gives 82.6 at 400 K, 84.5 at 500 K, 86.6 at 700 K, 88.1 at 1000 K, 88.9 at 1300 K and an average of 85.5 from 300 to 1000 K, which isn't counted as a result. The modes and the stiffness are kept as at 0 K, so a real crystal's coefficient usually rises further when hot.", "At 300 K the coefficient is the mean Grüneisen parameter, 1.85, times the heat capacity, 1.49 J/(K cm³), over three times the bulk modulus, 11.6 GPa by Reuss's bound, all at the volume that zero-point motion gives at 0 K. The first two multiply to the thermal pressure coefficient, by which the pressure rises at fixed volume: 2.75 MPa/K. The full quasi-harmonic approximation, which lets the crystal soften as it swells, runs away by 300 K. Here the full approximation takes each frequency as a straight line in the strain. In our test on seven cubic crystals, a fifth to a third of its rise over the first-order value came from that simplification.", "The lowest third of the modes, at 114 cm⁻¹ on average and with 50% of their kinetic energy on Rb, have a Grüneisen parameter of 1.87, and add 51.3 × 10⁻⁶/K to the mean coefficient. For the middle third (676 cm⁻¹, 92% on H) those are 1.94 and 27.8, and for the highest (1938 cm⁻¹, 95% on H) 0.12 and 0.1. Each parameter may be off by 0.4 or more. No mode at these wavevectors has a negative Grüneisen parameter.", "Zero-point motion changes the static crystal's volume by +4.69%, and warming to 300 K by a further +4.99%, which makes 14.74 Å³ per atom. That takes the bulk modulus from the static crystal's 14.0 GPa to 9.0. The heat capacity at 300 K is 12.6 J/(K·mol of atoms) at constant volume, and 14.2 at constant pressure.", "The calculated modes' frequencies follow, in cm⁻¹ at the volume of 0 K, with each one's Grüneisen parameter under an even pressure in brackets. At q = (3/4, 1/4, 1/4): 52 (1.61), 60 (1.73), 76 (1.38), 152 (2.52), 158 (2.30), 186 (1.68), 294 (2.30), 298 (2.27), 301 (2.28), 2 × 1052 (0.17), 1059 (0.17), 2 × 1187 (0.12), 2276 (0.05), 2319 (0.08), 2321 (0.08), 2336 (0.08). Here q is in the reciprocal axes of the conventional cell.", "In DFT the crystal is stable at the wavevectors that were calculated, near the volume that zero-point motion gives it, and hasn't been tested elsewhere. It is stable throughout the zone in the learned potentials PET-OMAD, PET-MAD and PET-OMat, on structures that the potentials relaxed and DFT didn't. Left out are defects, melting and other changes of phase, and any anharmonicity beyond the modes' shift with strain."], "on_the_method": {"caveats": ["The full quasi-harmonic approximation, which lets the crystal soften as it swells, runs away by 300 K. Here the full approximation takes each frequency as a straight line in the strain. In our test on seven cubic crystals, a fifth to a third of its rise over the first-order value came from that simplification."]}}, "run_times": {"this_calculation": ["PBEsol single point, 32 runs: from 4 s (6 atoms, 5×5×5 k-mesh) to 27 s (24 atoms, 36 k-points) on 4 vCPUs, summing to 5.8 min.", "PBEsol relaxation (6 atoms, 5×5×5 k-mesh, 6 steps): 5 s on 4 vCPUs (Intel Xeon).", "The learned potential PET-OMAD, relaxation, and quasi-harmonic phonons in supercells (6-atom unit cell): 52 s on 4 vCPUs (AMD EPYC).", "The learned potential PET-MAD, relaxation, and quasi-harmonic phonons in supercells (6-atom unit cell): 64 s on 4 vCPUs (AMD EPYC).", "The learned potential PET-OMat, relaxation, and quasi-harmonic phonons in supercells (6-atom unit cell): 50 s on 4 vCPUs (AMD EPYC).", "Together these used 35 vCPU-minutes."]}}